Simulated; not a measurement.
{"formula": "K2PbCdCl6", "space_group": "P4mm", "property": "relaxed structure and formation energy", "method": {"name": "r²SCAN+rVV10", "program": "dft"}, "notes": ["A learned potential took the relaxation's first steps, and DFT finished it. No distortion of lower symmetry was looked for, except any that an order of spins or orbitals brings, so the crystal may be unstable against one.", "The values with spin–orbit coupling rest on a further run, with no atom moved. All the others leave it out. In our tests on four compounds of Pb, formation energies lay 0.12 eV per atom below measured enthalpies on average without the coupling, and 0.03 below with it.", "The hull is built from a list of measured and predicted phases of these elements, in the same method. Most of those were relaxed by a learned potential and then loosely by DFT, which in a few left the potential's cell as it was.", "Without spin–orbit coupling, which lowers free atoms of Tl, Pb, Bi and Po, the cohesive energy is too high.", "A label such as Cl1 counts that element's sites, in the structure's order.", "The formation energy is relative to bcc K, fcc Pb, hcp Cd and Cl₂ molecules.", "Our list of phases has no other structure of this formula, so none was compared.", "Without spin–orbit coupling, the gap in r²SCAN+rVV10 of a halide of Tl or Pb is typically about 10% too narrow.", "With spin–orbit coupling a gap in r²SCAN+rVV10 is usually too narrow, so it needn't be nearer the real one than the gap without."], "values": {"formation_energy_eV_per_atom": -1.711, "energy_above_hull_meV_per_atom": 103, "cohesive_energy_eV_per_atom": 3.13, "band_gap_eV": 2.87, "gap_is_direct": false, "least_direct_gap_eV": 3.67, "density_g_per_cm3": 3.19, "volume_Å3_per_atom": 31.82, "magnetic_order": "none", "formation_energy_with_spin_orbit_eV_per_atom": -1.68, "band_gap_with_spin_orbit_eV": 2.58, "least_direct_gap_with_spin_orbit_eV": 2.91, "dimensions_of_bonding": 3, "is_polar": true, "nearest_neighbours_Å": {"Cd–Cl": 2.51, "Pb–Cl": 2.79, "K–Cl": 3.27}, "neighbours": {"K": "8 Cl (4 at 3.27, 2 at 3.79 and 2 at 3.83 Å) [4 more Cl at 4.59 Å]", "Pb": "6 Cl (1 at 2.79, 4 at 2.81 and 1 at 2.85 Å) [PbCl₆ octahedron, angles 82 to 98°]", "Cd": "6 Cl (1 at 2.51, 4 at 2.57 and 1 at 3.12 Å) [CdCl₆ octahedron, uneven bonds, angles 79 to 101°]", "Cl1": "2 Pb at 2.79 and 2.85 Å (180° apart) and 4 K at 3.79 Å", "Cl2": "2 Cd at 2.51 and 3.12 Å (180° apart) and 4 K at 3.83 Å", "Cl3": "1 Cd at 2.57 Å, 1 Pb at 2.81 Å (Cd–Cl–Pb 161°) and 2 K at 3.27 Å"}, "lowest_mixture_of_other_formulas": [{"formula": "KCdCl3", "space_group": "Pnma", "share_of_atoms": 0.417, "formation_energy_eV_per_atom": -1.818, "structure_is_from": "the Materials Project"}, {"formula": "KPb2Cl5", "space_group": "P2_1/c", "share_of_atoms": 0.4, "formation_energy_eV_per_atom": -1.688, "structure_is_from": "the Materials Project"}, {"formula": "K4CdCl6", "space_group": "R-3c", "share_of_atoms": 0.183, "formation_energy_eV_per_atom": -2.081, "structure_is_from": "the Materials Project"}], "energy_above_that_mixture_meV_per_atom": 103}, "structure": {"cell": {"a": 7.513, "c": 5.637}, "sites": [["K", "2c", 0.5, 0, 0], ["Pb", "1a", 0, 0, 0.4109], ["Cd", "1b", 0.5, 0.5, 0.4219], ["Cl", "1a", 0, 0, 0.9057], ["Cl", "1b", 0.5, 0.5, 0.868], ["Cl", "4d", 0.2619, 0.2619, 0.3373]], "relaxed_in": "r²SCAN+rVV10", "before_relaxation": {"source": "a calculated one from the Alexandria database", "space_group": "P4mm", "cell": {"a": 7.604, "c": 5.841}, "sites": [["K", "2c", 0.5, 0, 0], ["Pb", "1a", 0, 0, 0.3974], ["Cd", "1b", 0.5, 0.5, 0.4217], ["Cl", "1a", 0, 0, 0.8787], ["Cl", "1b", 0.5, 0.5, 0.8481], ["Cl", "4d", 0.2621, 0.2621, 0.3182]]}}, "notes_on_the_results": {"notes": ["Through its 6 Cl, Pb shares corners with 2 Pb (Pb–Cl–Pb 180°) and 4 Cd. Through its 6 Cl, Cd shares corners with 4 Pb and 2 Cd (Cd–Cl–Cd 180°). That count leaves out K.", "No moments survive from a start with parallel spins.", "The band gap is indirect, from A to X. The least direct gap lies at A."], "on_the_method": {"known_error": "On compounds with a large volume per atom in our tests, it missed measured formation enthalpies by 0.06 eV per atom and volumes by 1.7% on average. Its competing phases and elements may have used any of our builds. Put on one zero, their energies agreed within 0.13 meV per atom in nine of ten, but about one magnetic run in fifty ended in another state."}}, "run_times": {"relaxation_and_ground_state": ["The learned potential PET-MAD, first guess at the structure, which DFT may not use (10 atoms): 18 s on 4 vCPUs (AMD EPYC).", "r²SCAN+rVV10 single point, 3 runs (10 atoms): from 5 s (24 k-points) to 12 s (175 k-points) on 4 vCPUs (AMD EPYC), summing to 26 s.", "r²SCAN+rVV10 relaxation (10 atoms, 36 k-points, 5 steps): 14 s on 4 vCPUs (AMD EPYC).", "r²SCAN+rVV10 single point with band energies, 3 runs (10 atoms, 36 k-points): from 7 s (bands at 7 k-points) to 13 s (bands at 40 k-points) on 4 vCPUs (AMD EPYC), summing to 28 s.", "r²SCAN+rVV10+SOC single point with band energies, 2 runs (10 atoms, 24 k-points): 11 s (bands at 10 k-points) and 23 s (with a search for the band edges over many further k-points) on 16 vCPUs (Intel Xeon).", "Together these used 15 vCPU-minutes."]}}